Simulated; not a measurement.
{"property": "migration barrier, by several methods", "host": "HfO2", "host_structure": "monoclinic", "defect": "interstitial Ta", "charge": 2, "unpaired_electrons": 1, "definition": "The highest point of the lowest path that was found on which the guest can travel without end in at least one direction, counted from the defect's lowest form (a form is a relaxed local minimum), at a fixed charge and spin. As for diffusion in equilibrium, the path needn't pass through that form, though a guest that starts there has to get out of it first. The guest may take a host atom's site while that atom stays beside it (within 3.3 Å for the lowest form, unless the path has a lower one, and about 4.7 Å on the way, or 0.3 Å more in the larger cell). It leaves out the energy to form the defect, and any trapping at others. That path is r²SCAN's, for travel along [1 0 1]. A rough first look in r²SCAN tried the charges +5, +4, +3 and +2. This one was taken as the lowest of those over part of the gap. It needn't be the stable one at a given Fermi level.", "in_every_method": "The structures are r²SCAN's, in fixed supercells on the host's r²SCAN lattice, and the other methods' values are at those. A method shares the doubts of those that it builds on. There is no zero-point, thermal or spin–orbit term, and the two functionals have no added dispersion term. The number of unpaired electrons is held. A charged cell has a uniform background, and no correction, which would nearly cancel in a barrier.", "check_against_measurements": "The only measured barriers of interstitials in oxides were of H, Li and He in TiO₂, SnO₂ and In₂O₃. The methods agreed far better with each other than with those. The search can miss a lower form or path, which no later method would mend, and a measured barrier can include trapping or be along a harder direction.", "methods": [{"method": "r²SCAN", "program": "dft", "how": "Plane-wave PAW DFT, on the host's r²SCAN lattice, with the supercell fixed and all atoms free. Forms were relaxed from many starts and joined by climbing-image elastic bands, in r²SCAN at 420 eV, in 96 sites with one mean-value k-point. The search then went on from its low forms and hops in 240 sites with the Γ point. In all it took 156 relaxations and 113 bands in r²SCAN. r²SCAN's barrier is from single points on the deciding structures, at 520 eV with one mean-value k-point. Those runs were made earlier, and aren't among the times below.", "known_error": "It missed 5 measured barriers in oxides by 0.42 eV on average (at worst 1.16 too low).", "barrier_eV": 2.7}, {"method": "HSE06", "program": "dft", "how": "r²SCAN's value, plus the change from r²SCAN to HSE06 in self-consistent single points, in 96 sites at 520 eV with one mean-value k-point.", "known_error": "It missed 5 measured barriers in oxides by 0.44 eV on average (at worst 1.17 too low).", "barrier_eV": 2.71}, {"method": "RPA+ on r²SCAN's orbitals", "program": "dft", "how": "r²SCAN's value, plus the change from r²SCAN to exact exchange with random-phase correlation and a local short-range correction, evaluated once on r²SCAN's orbitals. That is for the whole cell of 96 sites at 500 eV, without the cores' correlation, at the one k-point (½, ½, 0).", "known_error": "It missed 5 measured barriers in oxides by 0.47 eV on average (at worst 1.16 too low). Another k-point moved its change by up to 0.24 eV in a test with a small gap, and by 0.03 or less in four others.", "barrier_eV": 2.74, "each_run_with_its_scf": ["45.4 minutes on 60 vCPUs, with 57 GiB", "101.9 minutes on 60 vCPUs, with 57 GiB"]}, {"method": "RPA+ on HSE06's orbitals", "program": "dft", "how": "HSE06's value, plus the change from HSE06 to exact exchange with random-phase correlation and a local short-range correction, evaluated once on HSE06's orbitals. That is for the whole cell of 96 sites at 500 eV, without the cores' correlation, at the one k-point (½, ½, 0).", "known_error": "It missed 5 measured barriers in oxides by 0.47 eV on average (at worst 1.16 too low). Other k-points moved its change by up to 0.05 eV in five hops in Si and Ge.", "barrier_eV": 2.75, "each_run_with_its_scf": ["111.2 minutes on 60 vCPUs, with 78 GiB", "157.8 minutes on 60 vCPUs, with 78 GiB"]}, {"method": "CCSD(T) embedded in RPA+", "program": "dft", "how": "The value in RPA+ on HSE06's orbitals, plus the change when coupled cluster with singles, doubles and perturbative triples replaces it for a region around the defect, in the same cell and at the same k-point. It keeps about 8 to 11 virtual natural orbitals for each occupied one, with an MP2 correction for more. The rest of the crystal stays in RPA+.", "known_error": "It missed 5 measured barriers in oxides by 0.46 eV on average (at worst 1.13 too low). A larger region or more virtual orbitals moved it by up to 0.03 eV in five simple closed-shell hops.", "why_null": "It wasn't run, since a region of whole shells, with all the nearest neighbours of the atoms that change, would have over about 33 occupied orbitals, the limit that was set for these machines' memory.", "barrier_eV": null}], "structures": {"about": "r²SCAN's places in the smaller cell, in Å, of the atoms near the change, at the minimum and then at the saddle, where like atoms are paired by nearness. The saddle needn't lie beside the minimum, so the arrows needn't show a single hop, and an atom's periodic image may be nearer to the guest than the place that is shown.", "unit_cell_ang": [[5.114, 0.0, 0.0], [0.0, 5.182, 0.0], [-0.871, 0.0, 5.223]], "supercell_ang": [[-1.741, 0.0, 10.446], [9.357, 0.0, 5.223], [-0.871, 10.363, 5.223]], "atoms": ["Ta 0.00 0.00 0.00 → 0.21 0.02 1.34", "O 0.99 -0.91 1.78 → 1.42 -1.41 2.15", "Hf 0.16 0.43 3.35 → -0.56 0.18 4.46", "O -1.01 1.93 4.05 → -1.04 2.04 4.05", "O -0.71 1.24 1.50 → -1.01 1.57 1.34", "O -1.59 -0.65 3.08 → -1.37 -0.67 2.83", "O 0.86 -1.10 4.62 → 0.89 -1.16 4.86", "O -1.19 -1.65 0.52 → -1.01 -1.41 0.41", "Hf 2.45 -2.27 3.84 → 2.42 -2.23 3.82", "O -0.22 1.79 -1.10 → -0.16 1.94 -1.28", "O 1.64 -1.21 -0.60 → 1.58 -1.04 -0.36", "O -1.99 -1.52 5.72 → -1.80 -1.27 5.41", "Hf 0.61 -2.78 0.71 → 0.65 -2.82 0.74", "Hf 2.88 -0.03 1.15 → 2.93 -0.05 1.25", "O 1.72 1.57 2.34 → 1.61 1.48 2.27", "O 1.30 1.42 4.93 → 1.18 1.40 5.08", "O -0.62 -0.65 -2.00 → -0.64 -0.74 -2.26", "O -1.46 1.10 6.60 → -1.33 0.96 6.44", "O 1.73 -3.58 2.36 → 1.76 -3.79 2.41", "O 2.01 1.31 -0.29 → 2.08 1.39 -0.20", "O 3.46 -0.70 3.04 → 3.61 -0.70 3.12", "Hf 1.24 0.40 -2.20 → 1.06 0.41 -1.88", "Hf -2.46 -0.01 1.27 → -2.48 0.09 1.14", "Hf 0.62 2.70 0.75 → 0.57 2.71 0.69", "Hf -0.24 2.62 5.90 → -0.27 2.72 6.02", "O 3.98 -1.55 0.43 → 4.02 -1.56 0.44", "Hf 2.03 -0.03 6.30 → 2.00 -0.04 6.45", "Hf -1.90 -2.23 -1.43 → -1.85 -2.18 -1.44", "Hf -0.27 -2.64 5.91 → -0.21 -2.68 6.01"]}, "run_times": ["r²SCAN single point, in the DFT code, 2 runs (97 atoms): 30 to 33 s each on 16 vCPUs (AMD EPYC).", "HSE06 single point, in the DFT code, 2 runs (97 atoms): 233 to 299 s each on 16 vCPUs (AMD EPYC).", "RPA+ single point on r²SCAN's orbitals, in the DFT code, 2 runs (97 atoms): 2,726 to 6,115 s each on 60 vCPUs (AMD EPYC, Intel Xeon).", "RPA+ single point on HSE06's orbitals, in the DFT code, 2 runs (97 atoms): 6,674 to 9,466 s each on 60 vCPUs (Intel Xeon)."]}